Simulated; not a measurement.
{"formula": "CaY5Sb6", "space_group": "C2/m", "property": "electric field gradients and quadrupole couplings", "method": {"name": "r²SCAN+rVV10", "program": "dft", "known_error": "In our tests on 74 crystals, 83 quadrupole couplings of various elements lay typically 10% from the measured ones, and within 25% four times in five, though small ones can be far off."}, "notes": ["The gradients are for atoms at rest. Vzz is the tensor's principal value of largest size. A coupling is the size of eQVzz/h, for the isotope's tabulated quadrupole moment Q (Stone, IAEA, INDC(NDS)-0833, 2021). A site's number counts its element's sites in the structure's order.", "Spin–orbit coupling is left out, which can move the gradients at and beside Sb. In our tests it moved some heavy elements' by next to nothing, and Bi's in Bi₂Se₃ by over half."], "caution": "Some of these results are doubtful; see the notes after them.", "values": {"sites": {"Ca": {"Vzz_1e21_V_per_m2": 0.02}, "Y1": {"Vzz_1e21_V_per_m2": -1.73, "asymmetry": 0.14}, "Y2": {"Vzz_1e21_V_per_m2": -0.11, "asymmetry": 0.71}, "Y3": {"Vzz_1e21_V_per_m2": 0.83, "asymmetry": 0.06}, "Sb1": {"Vzz_1e21_V_per_m2": -1.34, "asymmetry": 0.65, "Vzz_axis": "along its bonds to Ca and Y", "isotope": "121Sb", "quadrupole_coupling_size_MHz": 17.6, "highest_NQR_line_MHz": 4.95}, "Sb2": {"Vzz_1e21_V_per_m2": -1.04, "asymmetry": 0.4, "Vzz_axis": "along its bonds to Ca and Y", "isotope": "121Sb", "quadrupole_coupling_size_MHz": 13.7, "highest_NQR_line_MHz": 3.98}}}, "structure": {"cell": {"a": 7.605, "b": 13.166, "c": 7.602, "beta": 109.42}, "sites": [["Ca", "2a", 0, 0, 0], ["Y", "2d", 0, 0.5, 0.5], ["Y", "4g", 0, 0.3327, 0], ["Y", "4h", 0, 0.165, 0.5], ["Sb", "4i", 0.2542, 0, 0.7483], ["Sb", "8j", 0.2466, 0.331, 0.7474]], "relaxed_in": "r²SCAN+rVV10", "starting_structure": "a calculated one from the Alexandria database"}, "ground_state": {"method": "r²SCAN+rVV10", "program": "dft", "energy_above_hull_meV_per_atom": 22, "magnetic_order": "none"}, "notes_on_the_results": {"notes": ["At Sb1, a coarser mesh of k-points changes the gradient by 10%.", "At Sb2, a coarser mesh of k-points changes the gradient by 16%.", "By Löwdin's projections, Sb1's p orbital along the axis of Vzz holds 1.35 electrons, and the two across it 1.33 each on average; Sb2's p orbital along the axis of Vzz holds 1.35 electrons, and the two across it 1.33 each on average. These counts move charge from anions to cations, so they compare only between sites with like neighbours, and to about 0.03 electron. In our tests an imbalance of under 0.2 electron followed the gradient poorly.", "At Ca, Y1, Y2 and Y3, a coarser mesh of k-points may change the gradient by up to a quarter, or by 0.04 × 10²¹ V/m² where it is small.", "At Ca the asymmetry comes out as 0.62, and 43Ca's coupling and highest NQR line as 0.022 and 0.005 MHz. Only Vzz is given as a value, and it shows only that the gradient is near zero, since in a metal so small a one may be mostly the k-mesh's noise."]}, "run_times": {"this_property": ["r²SCAN+rVV10 single point with electric field gradients, 2 runs (12 atoms): 21 s (294 k-points) and 28 s (576 k-points) on 16 vCPUs (AMD EPYC).", "r²SCAN+rVV10 single point (12 atoms, 294 k-points): 24 s on 16 vCPUs (AMD EPYC).", "Together these used 19 vCPU-minutes."]}}